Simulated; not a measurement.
{"formula": "RhTe6I3", "space_group": "R-3c", "property": "point defect", "of": {"defect": "Te vacancy"}, "method": {"name": "DD-RSH-CAM supercell at one k-point, with the atoms held where r²SCAN+rVV10 left them after a search in PBEsol, and corrected for its size", "program": "VASP 6.6.1, with our DFT code for the band gap and the permittivities, and pydefect 0.10.1 for the correction", "known_error": "Seven anion vacancies' levels were 0.2 eV from measured ones on average."}, "notes": ["Charges from +2 to −2 were calculated, in a supercell of 60 atoms whose images lie 10.0 Å apart. There, at one mean-value k-point, away from Γ, VASP relaxed 18 defect structures with PBEsol, and then, with r²SCAN+rVV10, the best at each charge that the defect held. A relaxation stops, often at its first step in the second functional, once it is predicted to gain under 4 meV more in the first or 8 meV in the second, and that gain is counted. One that runs out of steps may have up to 50 meV left. The size correction (after Kumagai and Oba) uses a static permittivity of 14 to 43 by axis.", "Only the nearest neighbours are listed, so longer bonds may be left out.", "The remaining notes are on the crystal's structure and ground state.", "Without spin–orbit coupling, a narrow gap in r²SCAN+rVV10 of a compound of Sb, Te, Hg or Tl can be too wide as well as too narrow.", "With spin–orbit coupling a gap in r²SCAN+rVV10 is usually too narrow, so it needn't be nearer the real one than the gap without."], "caution": "Some of these results are doubtful; see the notes after them.", "values": {"host_band_gap_eV": 1.47, "stable_charges": [2, 1, 0, -2], "further_charges_may_be_stable": true, "transition_levels": [{"charges": "+2/+1", "above_valence_band_eV": 0.3, "below_conduction_band_eV": 1.16}, {"charges": "+1/0", "above_valence_band_eV": 0.64, "below_conduction_band_eV": 0.82}, {"charges": "0/-2", "above_valence_band_eV": 1.39, "below_conduction_band_eV": 0.08}]}, "structure": {"cell": {"a": 15.436, "c": 9.989}, "sites": [["Rh", "6a", 0, 0, 0.25], ["Te", "36f", 0.0679, 0.1635, 0.095], ["I", "18e", 0.7319, 0, 0.25]], "relaxed_in": "r²SCAN+rVV10", "starting_structure": "a calculated one from the Materials Project"}, "ground_state": {"method": "r²SCAN+rVV10", "program": "our DFT code", "energy_above_hull_meV_per_atom": 0, "magnetic_order": "none"}, "notes_on_the_results": {"notes": ["VASP then ran DD-RSH-CAM on five of the defect's structures and on the perfect cell, with the atoms held. Those are the states that were stable in r²SCAN or might become so, and the hybrid hasn't tested any other charge. The valence-band top is the perfect cell's highest level, moved by r²SCAN's step from its k-point to the true top, and the gap of 1.5 eV is DD-RSH-CAM's by our DFT code. These values leave out spin–orbit coupling, which narrows the ground state's gap by 0.11 eV. DD-RSH-CAM's share of exact exchange falls from 100% at short range to 8% at long range, which is the inverse of the crystal's electronic permittivity, and is half way between at 0.4 Å. Where a band edge is made of d levels whose shell isn't full, DD-RSH-CAM's gap can be far too wide: by 1 to 3 eV in the monoxides from MnO to NiO (Liu et al., 2020, J. Phys.: Condens. Matter 32, 015502). In our tests it is 0.7 eV too wide in TiO₂, whose shell is empty, and in LiCoO₂, whose cobalt has no moment, it is 6.5 eV where HSE06 gives 4.2.", "As the Fermi level rises through the gap, the defect's charge goes from +2 to +1, then 0, then −2. (+2/+1) lies 0.30 eV above the valence-band top and 1.16 eV below the conduction-band bottom. (+1/0) lies 0.64 eV above the valence-band top and 0.82 eV below the conduction-band bottom. (0/−2) lies 1.39 eV above the valence-band top and 0.08 eV below the conduction-band bottom. It takes more than one electron at once, but there the charge −1 lies 0.08 eV higher, so near that a negative U isn't shown.", "Counting from the valence-band top, the study from r²SCAN+rVV10's energies, in HSE06's gap of 1.4 eV, has (+2/+1) at 0.29 eV; (+1/0) at 0.65 eV; (0/−2) at 1.26 eV. That puts (+2/+1) 1.14 eV, (+1/0) 0.78 eV and (0/−2) 0.17 eV below HSE06's conduction-band bottom.", "At a charge of 0, one I atom nearby moves 2.4 Å, into the empty site, and then has 1 Rh at 2.76 Å and 1 Te at 3.05 Å. At a charge of +1, with one unpaired electron and 60% of the atoms' spin on one Te, one I atom nearby moves 2.5 Å, into the empty site, and then has 1 Rh at 2.76 Å and 1 Te at 3.09 Å. At a charge of −2, one Te atom nearby moves 1.0 Å, to lie between two empty sites, and then has 1 Te at 2.77 Å and 2 Rh at 2.79 to 3.06 Å. At a charge of +2, one I atom nearby moves 3.0 Å, into the empty site, and then has 1 Rh at 2.74 Å and 1 Te at 3.19 Å.", "That near the conduction-band bottom, and at so high a charge, (0/−2) may not lie in the gap at all, given the error of the correction for the cell's size.", "The remaining notes are on the crystal's structure and ground state.", "The ground state's band edges weren't searched for again with spin–orbit coupling, so its gap with that may be too wide."]}, "run_times": {"this_property": ["Our DFT code, r²SCAN DFPT permittivity and Born charges with their ground state (20 atoms, 32 k-points, 250-point k-mesh for the density and further k-points of its own for the field's response): 9.3 min on 16 vCPUs (Intel Xeon).", "Our DFT code, RPA@r²SCAN dielectric matrix at one q-point with its ground state (20 atoms, 1 k-point, 2,866 empty bands, 100 eV screening cutoff): 2.4 min on 16 vCPUs (Intel Xeon).", "Our DFT code, DD-RSH-CAM single point (20 atoms, 3×3×3 k-mesh): 2.8 min on 32 vCPUs (Intel Xeon).", "Our DFT code, DD-RSH-CAM's screened stand-in single point with band energies (20 atoms, 3×3×3 k-mesh, bands at 5 k-points): 6.2 min on 32 vCPUs (Intel Xeon).", "Our DFT code, r²SCAN single point, 2 runs (20 atoms): 26 s (3×3×3 k-mesh) and 47 s (4×4×4 k-mesh) on 4 vCPUs (AMD EPYC).", "Our DFT code, r²SCAN single point with band energies, 2 runs (20 atoms, 3×3×3 k-mesh): 15 s (bands at 25 k-points) and 18 s (bands at 37 k-points) on 16 vCPUs (AMD EPYC).", "Our DFT code, r²SCAN single point with band energies (20 atoms, 3×3×3 k-mesh, bands at 4 k-points): 22 s on 4 vCPUs (Intel Xeon).", "Our DFT code, HSE06 single point with band energies (20 atoms, 3×3×3 k-mesh, bands at 5 k-points): 4.5 min on 32 vCPUs (Intel Xeon).", "Our DFT code, r²SCAN DFPT Γ-point phonons, permittivity and Born charges with their ground state (20 atoms, 32 k-points, 250-point k-mesh for the density and further k-points of its own for the field's response): 5.4 min on 16 vCPUs (AMD EPYC).", "pydefect, finite-size charge corrections, 22 runs: 2 to 3 s each on 4 vCPUs (AMD EPYC), summing to 52 s.", "Its runs, timed or not, include those on the perfect crystal, and the semilocal search for the defect's structures."]}}